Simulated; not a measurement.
{"material": "RhPb₂ on c-BN(001)", "family": "contacts to nitride semiconductors", "design": {"semiconductor": "c-BN", "face": "(001)", "contact": "RhPb2"}, "name": "RhPb₂ on c-BN(001)", "semiconductor": "c-BN", "semiconductor_face": "(001)", "contact": "RhPb2", "contact_structure": "relaxed from COD 1524519", "contact_space_group": "I4/mcm", "spin": "none, so any magnetic order is left out", "terminating_element": null, "segregated_element": null, "method": "Periodic cells of alternating semiconductor and contact, each with two interfaces and its own orientation of the contact, which takes the strain. The learned potential PET-MAD chose each cell's endings and arrangement. Our DFT code then relaxed all but the semiconductor's middle in r²SCAN (PAW, 480 eV). A barrier joins r²SCAN's Fermi level to the bulk's HSE06 band edges through the electrostatic potential in that middle, with spin–orbit coupling in the valence edge. It and the interface energy are means of the cell's two interfaces. The interface energy is against the bulk semiconductor and the strained contact, whose strain energy is the learned potential's, at the chemical potentials given, which are in the middle of any range that is left free, and against the pure element for any added atoms. That with no reservoir has each cell at the potentials that favour it least, of those that the two crystals allow. A relaxation has settled once its forces are under 0.12 eV/Å and the next step promises under 0.03 eV, or once they are under 0.35 eV/Å and two steps have gained under 0.03 eV.", "check_against_measurements": {"summary": "This method failed its comparison with measurements on such contacts. Against published electron barriers of 13 contacts on GaN and AlN, it was 1.16 eV off (root mean square), though studies of n-type and p-type layers differ by more than that among themselves. Within one study, the difference between two contacts was 1.00 eV off, which is worse than the 0.42 eV of predicting none. AlGaN₂, BN, most compounds and interface energies are unchecked. That comparison came before the search was made to favour stoichiometric faces, and a rerun of most of its cases was still worse than predicting none. The calculated gaps of GaN and AlN are 3.15 and 5.61 eV, against a measured 3.43 (Liu et al., MRS Proceedings) and 6.02 (Physical Review B 82, 075208, 2010). So these values are this method's, and aren't known to be a real contact's.", "properties": {}}, "notes": ["with one cell, the barrier is that of the arrangement found, and another search could give a different one", "every interface is clean and at 0 K; the search lets the outer 3 to 4 Å of each crystal mix, which for a reactive metal can take up most or all of the contact, as that may be only 11 Å thick", "the search is short and can miss the lowest arrangement, and the barriers have no image lowering or band bending", "the k-mesh is shifted to leave out the zone's centre, so states at a band's very edge aren't sampled; a negative barrier means that the Fermi level lies in the band, and its size is rough", "VASP supplied the band edges' small steps from the k-mesh to the true extrema, and the spin–orbit shift", "in choosing the cells, any more or less N than a stoichiometric face has was priced at whichever end of the semiconductor's range of chemical potentials favours it least"], "electron_barrier_eV": 2.47, "hole_barrier_eV": 3.32, "hse06_band_gap_eV": 5.78, "interface_energy_J_per_m2": 4.95, "interface_energy_with_no_reservoir_J_per_m2": 5.0, "values_are": "means over the cells", "cells_without_a_result": 0, "barrier_standard_error_eV": 0.27, "barrier_standard_error_is": "from the 0.27 eV by which such a contact's cells usually scatter", "chemical_potentials_against_the_elements_eV": {"B": -1.32, "N": -1.32, "Rh": -0.17, "Pb": -0.08}, "cells": [{"contact_face": "(211)", "contact_strains_percent": [3.6, 1.5], "area_angstrom2": 52.2, "formula": "B72N72Pb20Rh12", "electron_barrier_eV": 2.47, "hole_barrier_eV": 3.32, "interface_energy_J_per_m2": 4.95, "k_mesh": [6, 4, 1], "largest_force_eV_per_angstrom": 0.19, "relaxation_settled": true, "thickest_mixed_layer_angstrom": 0.0, "contact_atoms": 32, "contact_atoms_over_3.6_angstrom_from_the_semiconductors": 19, "structure_from_the_learned_potential": {"lattice_angstrom": [[-2.555, 5.11, 0.0], [-7.665, -5.11, 0.0], [4.164, 1.287, 31.214]], "species": ["Pb", "Pb", "Pb", "Rh", "Rh", "Pb", "Pb", "Pb", "Pb", "Rh", "Rh", "Rh", "N", "N", "N", "N", "B", "B", "B", "B", "B", "B", "B", "B", "N", "N", "N", "N", "N", "N", "N", "N", "B", "B", "B", "B", "B", "B", "B", "B", "N", "N", "N", "N", "N", "N", "N", "N", "B", "B", "B", "B", "B", "B", "B", "B", "N", "N", "N", "N", "N", "N", "N", "N", "B", "B", "B", "B", "B", "B", "B", "B", "N", "N", "N", "N", "N", "N", "N", "N", "B", "B", "B", "B", "B", "B", "B", "B", "N", "N", "N", "N", "N", "N", "N", "N", "B", "B", "B", "B", "B", "B", "B", "B", "N", "N", "N", "N", "N", "N", "N", "N", "B", "B", "B", "B", "B", "B", "B", "B", "N", "N", "N", "N", "N", "N", "N", "N", "B", "B", "B", "B", "B", "B", "B", "B", "N", "N", "N", "N", "N", "N", "N", "N", "B", "B", "B", "B", "B", "B", "B", "B", "N", "N", "N", "N", "Rh", "Pb", "Pb", "Pb", "Pb", "Rh", "Rh", "Pb", "Pb", "Pb", "Pb", "Rh", "Rh", "Pb", "Pb", "Pb", "Pb", "Rh", "Rh", "Pb"], "cartesian_positions_angstrom": [[-2.648, 3.03, -13.231], [-7.033, -2.136, -13.19], [-6.412, 1.387, -12.736], [-1.068, 0.712, -12.547], [-3.826, 1.073, -11.383], [-2.244, -1.245, -10.99], [-8.779, 0.076, -10.572], [-5.417, -1.057, -10.46], [-1.444, 1.786, -9.771], [-6.221, 1.562, -9.674], [-3.761, 2.813, -8.778], [-6.445, -2.905, -8.709], [-6.369, 0.024, -8.15], [-1.303, -0.152, -8.12], [-8.952, 0.126, -8.107], [-3.837, -2.377, -8.07], [-7.686, 0.024, -7.336], [-10.198, -0.021, -7.317], [-5.194, 2.601, -7.235], [-5.018, -2.538, -7.213], [-2.754, 2.564, -7.127], [-5.413, 0.017, -7.104], [-7.476, -2.585, -7.091], [-2.268, -0.032, -7.097], [-7.674, -1.298, -6.355], [-2.554, 1.263, -6.36], [-5.098, 1.279, -6.344], [-5.124, -1.245, -6.319], [-2.532, 3.81, -6.313], [-7.681, -3.833, -6.3], [-7.656, 1.29, -6.297], [-2.566, -1.256, -6.289], [-8.933, -1.29, -5.408], [-3.85, 1.265, -5.408], [-6.361, -3.837, -5.397], [-6.401, -1.277, -5.385], [-3.842, -1.247, -5.392], [-1.252, 1.286, -5.38], [-6.412, 1.29, -5.391], [-3.821, 3.826, -5.373], [-8.94, -0.005, -4.513], [-3.837, 2.546, -4.517], [-1.268, -0.002, -4.507], [-3.836, -2.541, -4.508], [-1.275, 2.552, -4.507], [-3.839, 0.009, -4.508], [-6.396, 0.008, -4.509], [-6.387, -2.554, -4.505], [-2.557, 0.0, -3.602], [-2.553, 2.552, -3.605], [0.009, 0.001, -3.596], [-7.662, -2.558, -3.597], [-7.665, 0.0, -3.597], [-5.115, -2.552, -3.595], [-5.116, 0.001, -3.598], [-5.111, 2.558, -3.6], [-2.555, 1.278, -2.71], [-2.555, 3.832, -2.71], [-7.665, -3.832, -2.71], [-7.665, -1.278, -2.71], [-7.665, 1.278, -2.71], [-5.11, -1.278, -2.71], [-5.11, 1.278, -2.71], [-2.555, -1.278, -2.71], [-3.832, 3.832, -1.807], [-1.278, 1.278, -1.807], [-8.942, -1.278, -1.807], [-6.387, -3.832, -1.807], [-6.387, -1.278, -1.807], [-6.387, 1.278, -1.807], [-3.832, -1.278, -1.807], [-3.832, 1.278, -1.807], [-1.278, 0.0, -0.903], [-1.278, 2.555, -0.903], [-8.942, 0.0, -0.903], [-6.387, -2.555, -0.903], [-6.387, 0.0, -0.903], [-6.387, 2.555, -0.903], [-3.832, 0.0, -0.903], [-3.832, 2.555, -0.903], [-2.555, 2.555, 0.0], [0.0, 0.0, 0.0], [-7.665, -2.555, 0.0], [-7.665, 0.0, 0.0], [-5.11, -2.555, 0.0], [-5.11, 0.0, 0.0], [-5.11, 2.555, 0.0], [-2.555, 0.0, 0.0], [-2.555, 3.832, 0.903], [-7.665, -3.832, 0.903], [-7.665, -1.278, 0.903], [-7.665, 1.278, 0.903], [-5.11, -1.278, 0.903], [-5.11, 1.278, 0.903], [-2.555, -1.278, 0.903], [-2.555, 1.278, 0.903], [-1.278, 1.278, 1.807], [-8.942, -1.278, 1.807], [-6.387, -3.832, 1.807], [-6.387, -1.278, 1.807], [-6.387, 1.278, 1.807], [-3.832, -1.278, 1.807], [-3.832, 1.278, 1.807], [-3.832, 3.832, 1.807], [-1.278, 2.555, 2.71], [-8.942, 0.0, 2.71], [-6.387, -2.555, 2.71], [-6.387, 0.0, 2.71], [-6.387, 2.555, 2.71], [-3.832, 0.0, 2.71], [-3.832, 2.555, 2.71], [-1.278, 0.0, 2.71], [0.003, 0.014, 3.59], [-7.654, -2.551, 3.591], [-7.66, 0.012, 3.6], [-5.109, -2.546, 3.61], [-5.113, 0.004, 3.613], [-5.118, 2.536, 3.61], [-2.558, -0.006, 3.59], [-2.554, 2.546, 3.588], [-2.556, 1.262, 4.495], [-7.66, -3.816, 4.501], [-2.551, 3.837, 4.496], [-7.659, -1.271, 4.513], [-2.558, -1.294, 4.512], [-7.664, 1.294, 4.525], [-5.111, -1.266, 4.538], [-5.116, 1.26, 4.543], [-8.944, -1.269, 5.347], [-1.278, 1.276, 5.359], [-3.827, 3.802, 5.357], [-6.391, -3.797, 5.396], [-3.815, 1.244, 5.415], [-6.391, -1.245, 5.413], [-3.825, -1.287, 5.425], [-6.401, 1.274, 5.458], [-1.281, 2.52, 6.293], [-8.963, 0.057, 6.285], [-3.809, 2.516, 6.283], [-1.262, 0.038, 6.295], [-3.779, -0.012, 6.365], [-6.405, -2.55, 6.376], [-6.397, 2.536, 6.377], [-6.424, 0.012, 6.38], [-2.553, 2.747, 7.033], [-2.49, -0.297, 7.084], [-7.737, -0.263, 7.096], [-2.554, 5.052, 7.111], [-5.12, -2.247, 7.123], [-7.721, -2.397, 7.231], [-5.033, 2.497, 7.346], [-5.096, 0.014, 7.438], [-2.264, -1.26, 8.114], [-8.001, -1.228, 8.111], [-5.135, -1.303, 8.142], [-5.032, 1.274, 8.187], [-2.595, 3.822, 8.674], [-7.589, -3.7, 9.632], [-3.8, -1.822, 9.875], [-3.338, 1.531, 9.984], [-6.65, 0.15, 10.394], [-1.534, -0.506, 11.086], [-4.316, -0.028, 12.022], [-9.284, -0.86, 12.272], [-6.037, -2.493, 12.591], [-5.124, 2.6, 12.811], [-1.706, 1.186, 13.199], [-6.884, 0.362, 13.413], [-6.94, -4.364, 14.718], [-4.412, -0.094, 14.89], [-3.557, 3.506, 15.354], [-7.831, -1.59, 15.387], [-7.044, 1.924, 15.79], [-1.973, 1.13, 16.014], [-4.605, 1.514, 17.217], [-7.225, -4.321, 17.498]]}, "structure_relaxed_in_r2scan": {"lattice_angstrom": [[-2.555, 5.11, 0.0], [-7.665, -5.11, 0.0], [4.151, 1.239, 31.173]], "species": ["Pb", "Pb", "Pb", "Rh", "Rh", "Pb", "Pb", "Pb", "Pb", "Rh", "Rh", "Rh", "N", "N", "N", "N", "B", "B", "B", "B", "B", "B", "B", "B", "N", "N", "N", "N", "N", "N", "N", "N", "B", "B", "B", "B", "B", "B", "B", "B", "N", "N", "N", "N", "N", "N", "N", "N", "B", "B", "B", "B", "B", "B", "B", "B", "N", "N", "N", "N", "N", "N", "N", "N", "B", "B", "B", "B", "B", "B", "B", "B", "N", "N", "N", "N", "N", "N", "N", "N", "B", "B", "B", "B", "B", "B", "B", "B", "N", "N", "N", "N", "N", "N", "N", "N", "B", "B", "B", "B", "B", "B", "B", "B", "N", "N", "N", "N", "N", "N", "N", "N", "B", "B", "B", "B", "B", "B", "B", "B", "N", "N", "N", "N", "N", "N", "N", "N", "B", "B", "B", "B", "B", "B", "B", "B", "N", "N", "N", "N", "N", "N", "N", "N", "B", "B", "B", "B", "B", "B", "B", "B", "N", "N", "N", "N", "Rh", "Pb", "Pb", "Pb", "Pb", "Rh", "Rh", "Pb", "Pb", "Pb", "Pb", "Rh", "Rh", "Pb", "Pb", "Pb", "Pb", "Rh", "Rh", "Pb"], "cartesian_positions_angstrom": [[-2.603, 3.091, -13.098], [-6.995, -2.112, -13.113], [-6.389, 1.459, -12.752], [-0.982, 0.776, -12.443], [-3.762, 1.175, -11.17], [-2.355, -1.236, -11.04], [-8.704, 0.057, -10.539], [-5.434, -0.955, -10.494], [-1.389, 1.745, -9.733], [-6.236, 1.636, -9.683], [-3.728, 2.826, -8.839], [-6.484, -2.801, -8.752], [-6.357, -0.079, -8.167], [-1.302, -0.164, -8.13], [-8.951, 0.209, -8.137], [-3.845, -2.358, -8.043], [-7.686, 0.034, -7.354], [-10.195, 0.004, -7.338], [-5.174, 2.596, -7.276], [-5.036, -2.538, -7.225], [-2.739, 2.569, -7.17], [-5.394, -0.015, -7.123], [-7.487, -2.578, -7.103], [-2.272, -0.048, -7.113], [-7.687, -1.288, -6.346], [-2.554, 1.263, -6.371], [-5.097, 1.265, -6.361], [-5.119, -1.25, -6.304], [-2.534, 3.815, -6.329], [-7.689, -3.832, -6.304], [-7.647, 1.284, -6.307], [-2.562, -1.263, -6.292], [-8.944, -1.288, -5.432], [-3.847, 1.258, -5.436], [-6.366, -3.841, -5.425], [-6.402, -1.272, -5.405], [-3.837, -1.26, -5.403], [-1.256, 1.292, -5.402], [-6.408, 1.283, -5.42], [-3.819, 3.833, -5.4], [-8.941, -0.003, -4.522], [-3.832, 2.547, -4.527], [-1.273, 0.004, -4.511], [-3.832, -2.554, -4.513], [-1.283, 2.554, -4.509], [-3.832, 0.008, -4.51], [-6.394, 0.004, -4.507], [-6.39, -2.552, -4.514], [-2.554, 0.002, -3.609], [-2.556, 2.552, -3.613], [0.008, 0.0, -3.613], [-7.664, -2.557, -3.611], [-7.67, -0.0, -3.612], [-5.114, -2.554, -3.612], [-5.115, 0.002, -3.61], [-5.111, 2.554, -3.616], [-2.555, 1.278, -2.71], [-2.555, 3.832, -2.71], [-7.665, -3.832, -2.71], [-7.665, -1.278, -2.71], [-7.665, 1.278, -2.71], [-5.11, -1.278, -2.71], [-5.11, 1.278, -2.71], [-2.555, -1.278, -2.71], [-3.832, 3.832, -1.807], [-1.278, 1.278, -1.807], [-8.942, -1.278, -1.807], [-6.387, -3.832, -1.807], [-6.387, -1.278, -1.807], [-6.387, 1.278, -1.807], [-3.832, -1.278, -1.807], [-3.832, 1.278, -1.807], [-1.278, 0.0, -0.903], [-1.278, 2.555, -0.903], [-8.942, 0.0, -0.903], [-6.387, -2.555, -0.903], [-6.387, 0.0, -0.903], [-6.387, 2.555, -0.903], [-3.832, 0.0, -0.903], [-3.832, 2.555, -0.903], [-2.555, 2.555, 0.0], [0.0, 0.0, 0.0], [-7.665, -2.555, 0.0], [-7.665, 0.0, 0.0], [-5.11, -2.555, 0.0], [-5.11, 0.0, 0.0], [-5.11, 2.555, 0.0], [-2.555, 0.0, 0.0], [-2.555, 3.832, 0.903], [-7.665, -3.832, 0.903], [-7.665, -1.278, 0.903], [-7.665, 1.278, 0.903], [-5.11, -1.278, 0.903], [-5.11, 1.278, 0.903], [-2.555, -1.278, 0.903], [-2.555, 1.278, 0.903], [-1.278, 1.278, 1.807], [-8.942, -1.278, 1.807], [-6.387, -3.832, 1.807], [-6.387, -1.278, 1.807], [-6.387, 1.278, 1.807], [-3.832, -1.278, 1.807], [-3.832, 1.278, 1.807], [-3.832, 3.832, 1.807], [-1.278, 2.555, 2.71], [-8.942, 0.0, 2.71], [-6.387, -2.555, 2.71], [-6.387, 0.0, 2.71], [-6.387, 2.555, 2.71], [-3.832, 0.0, 2.71], [-3.832, 2.555, 2.71], [-1.278, 0.0, 2.71], [0.002, 0.009, 3.601], [-7.663, -2.551, 3.605], [-7.663, 0.01, 3.613], [-5.107, -2.551, 3.619], [-5.112, 0.001, 3.626], [-5.112, 2.54, 3.625], [-2.557, -0.004, 3.603], [-2.558, 2.547, 3.596], [-2.555, 1.268, 4.488], [-7.664, -3.821, 4.5], [-2.555, 3.838, 4.498], [-7.665, -1.27, 4.517], [-2.553, -1.289, 4.517], [-7.668, 1.29, 4.519], [-5.106, -1.272, 4.534], [-5.112, 1.258, 4.544], [-8.952, -1.268, 5.376], [-1.288, 1.28, 5.377], [-3.826, 3.81, 5.386], [-6.386, -3.801, 5.412], [-3.808, 1.246, 5.432], [-6.388, -1.251, 5.43], [-3.821, -1.288, 5.443], [-6.407, 1.27, 5.472], [-1.286, 2.532, 6.27], [-8.966, 0.065, 6.306], [-3.798, 2.522, 6.286], [-1.264, 0.044, 6.302], [-3.781, -0.019, 6.357], [-6.401, -2.546, 6.351], [-6.393, 2.531, 6.373], [-6.435, -0.002, 6.38], [-2.544, 2.739, 7.052], [-2.487, -0.299, 7.103], [-7.746, -0.289, 7.109], [-2.563, 5.176, 7.198], [-5.116, -2.258, 7.12], [-7.72, -2.479, 7.245], [-5.021, 2.494, 7.371], [-5.102, 0.008, 7.449], [-2.251, -1.266, 8.116], [-8.003, -1.263, 8.11], [-5.15, -1.316, 8.135], [-5.038, 1.268, 8.196], [-2.557, 3.783, 8.657], [-7.614, -3.699, 9.7], [-3.859, -1.878, 9.879], [-3.371, 1.507, 10.006], [-6.731, 0.079, 10.36], [-1.544, -0.556, 11.089], [-4.411, -0.099, 12.015], [-9.288, -0.925, 12.243], [-5.95, -2.514, 12.741], [-5.068, 2.537, 12.811], [-1.703, 1.126, 13.196], [-6.903, 0.331, 13.445], [-6.952, -4.381, 14.682], [-4.433, -0.124, 14.91], [-3.554, 3.455, 15.371], [-7.86, -1.572, 15.437], [-7.049, 1.942, 15.825], [-2.038, 1.023, 15.945], [-4.615, 1.496, 17.241], [-7.256, -4.259, 17.467]]}}], "run_times": ["structure search with the learned potential PET-MAD (176 atoms): 998 s on 16 vCPUs (AMD EPYC).", "r²SCAN relaxation in our DFT code (176 atoms): 349 s on 16 vCPUs (Intel Xeon).", "r²SCAN single point in our DFT code (176 atoms): 1,341 s on 16 vCPUs (Intel Xeon)."]}